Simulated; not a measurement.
{"formula": "Ti2Ni9Si", "space_group": "P4/mmm", "property": "electric field gradients and quadrupole couplings", "method": {"name": "r²SCAN", "program": "our DFT code", "known_error": "In our tests on 74 crystals, 83 quadrupole couplings of various elements lay typically 10% from the measured ones, and within 25% four times in five, though small ones can be far off."}, "notes": ["The gradients are for atoms at rest. Vzz is the tensor's principal value of largest size. A coupling is the size of eQVzz/h, for the isotope's tabulated quadrupole moment Q (Stone, IAEA, INDC(NDS)-0833, 2021). A site's number counts its element's sites in the structure's order.", "The gradient at Ni1, Ni2, Ni3 and Ni4 is less sure than the known error says. In our repeats of gradients over 0.3 × 10²¹ V/m² that passed our other checks, our DFT code's and VASP's sizes differed by over a quarter at 17 of 48 sites of Ni and 12 of 44 of Ir, against 4% of all others."], "caution": "Some of these results are doubtful; see the notes after them.", "values": {"sites": {"Ti": {"Vzz_1e21_V_per_m2": 0.46, "asymmetry": 0.0, "Vzz_axis": "along c", "isotope": "49Ti", "quadrupole_coupling_size_MHz": 2.73, "highest_NQR_line_MHz": 0.585}, "Ni1": {"Vzz_1e21_V_per_m2": -4.69, "asymmetry": 0.0, "isotope": "61Ni", "quadrupole_coupling_size_MHz": 18.4, "highest_NQR_line_MHz": 9.19}, "Ni2": {"Vzz_1e21_V_per_m2": -3.49, "asymmetry": 0.26, "isotope": "61Ni", "quadrupole_coupling_size_MHz": 13.7, "highest_NQR_line_MHz": 6.92}, "Ni3": {"Vzz_1e21_V_per_m2": -4.01, "asymmetry": 0.0, "isotope": "61Ni", "quadrupole_coupling_size_MHz": 15.7, "highest_NQR_line_MHz": 7.86}, "Ni4": {"Vzz_1e21_V_per_m2": -4.26, "asymmetry": 0.31, "isotope": "61Ni", "quadrupole_coupling_size_MHz": 16.7, "highest_NQR_line_MHz": 8.48}, "Si": {"Vzz_1e21_V_per_m2": 0.04, "asymmetry": 0.0}}}, "structure": {"cell": {"a": 3.548, "c": 10.534}, "sites": [["Ti", "2g", 0, 0, 0.3297], ["Ni", "1c", 0.5, 0.5, 0], ["Ni", "2e", 0, 0.5, 0.5], ["Ni", "2h", 0.5, 0.5, 0.3288], ["Ni", "4i", 0, 0.5, 0.1588], ["Si", "1a", 0, 0, 0]], "relaxed_in": "r²SCAN", "starting_structure": "a calculated one from the Alexandria database"}, "ground_state": {"method": "r²SCAN", "program": "our DFT code", "energy_above_hull_meV_per_atom": 5, "magnetic_order": "none"}, "notes_on_the_results": {"notes": ["At Ni1, Ni2, Ni3, Ni4 and Si, a coarser mesh of k-points may change the gradient by up to a quarter, or by 0.04 × 10²¹ V/m² where it is small."]}, "run_times": {"this_property": ["Our DFT code, r²SCAN single point with electric field gradients (12 atoms, 1,352 k-points): 25 s on 16 vCPUs (AMD EPYC).", "Our DFT code, r²SCAN single point with electric field gradients (12 atoms, 726 k-points): 37 s on 4 vCPUs (AMD EPYC).", "Together these used 9.1 vCPU-minutes."]}}